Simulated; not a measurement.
{"formula": "ErCo3B2", "space_group": "P6/mmm", "property": "Bader charges", "method": {"name": "r²SCAN, with Bader's analysis of the density", "program": "our DFT code", "known_error": "In our tests on ten compounds of lanthanides with 4f in the core, our DFT code's charge on the lanthanide was 0.03 to 0.08 e higher than VASP's, and no other element's differed by more."}, "notes": ["A Bader charge is not an oxidation state: in a salt it's usually smaller, and in an alloy it also counts how the atoms share the space.", "Our own script averages the atoms' charges, and gives any maximum of the density on a bond between two like atoms of a non-metal or metalloid to those atoms.", "Electrons between the atoms, as in an electride, count as an atom's unless the density has a maximum there.", "The remaining notes are on the crystal's structure and ground state.", "Er is calculated as trivalent, with its 4f electrons held in the core, so their moment and levels are left out. Its PAW file is pslibrary's, regenerated with an added f projector that was set by agreement with VASP.", "r²SCAN puts the magnetic metals Cr, Fe and Co too low in energy beside many of their compounds, so one that has been made can seem unstable, most of all where that element is among its competing phases.", "r²SCAN can give a metal moments that are too large, or that the real one lacks, and can choose the wrong order."], "structure": {"cell": {"a": 4.997, "c": 2.929}, "sites": [["Er", "1a", 0, 0, 0], ["Co", "3g", 0.5, 0, 0.5], ["B", "2c", "1/3", "2/3", 0]], "relaxed_in": "r²SCAN", "starting_structure": "a measured one from the Crystallography Open Database"}, "values": {"mean_charges_e": {"Er": 1.54, "Co": -0.2, "B": -0.47}, "mean_basin_volumes_Å3": {"Er": 13.3, "Co": 11.1, "B": 8.3}}, "ground_state": {"method": "r²SCAN", "program": "our DFT code", "energy_above_hull_meV_per_atom": 13, "magnetic_order_without_4f_moments": "ferrimagnetic", "kind_of_order_is_decided_in_this_method": false}, "run_times": {"this_property": ["Our DFT code, r²SCAN single point with Bader charges (6 atoms, 1,700 k-points, spin-polarised): 32 s on 16 vCPUs (AMD EPYC)."]}}